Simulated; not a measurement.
{"formula": "LaCoIr2Al4", "space_group": "R-3m", "property": "magnetic ground state among collinear orders", "method": {"name": "r²SCAN", "program": "dft", "known_error": "On metals of V to Ni other than oxides and halides in our tests, it told rightly whether a magnet has a net moment or is an antiferromagnet in 82 of 96, made strong magnets' net moments 14% too large on average, and gave moments to 13 of 22 that have no magnetic order. Its competing phases and elements may have used any of our builds. Put on one zero, their energies agreed within 0.13 meV per atom in nine of ten, but about one magnetic run in fifty ended in another state."}, "notes": ["The moments are spins alone, and a site's is that within a sphere whose radius is about 0.4 of its atom's shortest bond.", "The values with spin–orbit coupling rest on a further run, with no atom moved and the spins started along c. All the others leave it out.", "r²SCAN puts the magnetic metals Cr, Fe and Co too low in energy beside many of their compounds, so one that has been made can seem unstable, most of all where that element is among its competing phases.", "Plain r²SCAN's moments in the antiferromagnetic metals that we tested were about right where the measured ones are large, but 1 to 2 μB too high where those are about 2 μB or less. Plain r²SCAN also gives moments, small or large, to many metals that have no magnetic order."], "caution": "Some of these results are doubtful; see the notes after them.", "values": {"magnetic_order": "antiferromagnetic", "kind_of_order_is_decided_in_this_method": true, "net_moment_μB_per_formula_unit": 0.0, "site_moments_μB": {"Co": [0.45, -0.45]}, "with_spin_orbit": {"sizes_of_spin_moments_μB": {"Co": 0.53}}, "without_it_on_the_same_k_points": {"sizes_of_spin_moments_μB": {"Co": 0.5}}, "list_of_orders": [{"order": "the ground state's order (spins opposed in none of the Co–Co pairs at 4.17 Å and all at 9.30 Å)", "energy_meV_per_magnetic_atom": -5.0}, {"order": "parallel spins (0.3 μB on Co)", "energy_meV_per_magnetic_atom": 0}, {"order": "spins opposed in 2/3 of the Co–Co pairs at 4.17 Å and 1/3 at 9.30 Å", "energy_meV_per_magnetic_atom": 1.2}, {"order": "spins opposed in 2/3 of the Co–Co pairs at 4.17 Å and 2/3 at 9.30 Å", "energy_meV_per_magnetic_atom": 1.8}]}, "structure": {"cell": {"a": 4.171, "c": 26.935}, "sites": [["La", "3a", 0, 0, 0], ["Co", "3b", 0, 0, 0.5], ["Ir", "6c", 0, 0, 0.2299], ["Al", "6c", 0, 0, 0.1354], ["Al", "6c", 0, 0, 0.4114]], "relaxed_in": "r²SCAN", "starting_structure": "a calculated one from the Alexandria database"}, "ground_state": {"method": "r²SCAN", "program": "dft", "energy_above_hull_meV_per_atom": 53}, "notes_on_the_results": {"notes": ["By their coarse meshes of k-points, the list's energies can be several meV off.", "Spins are parallel out to 8.34 Å, and opposed in all of the Co–Co pairs at 9.30 Å and in all at 10.19 Å. The spins form alternating (001) layers, 9.0 Å apart. DFT often gives a metal weak moments that the real one lacks, so this one's may not be real.", "This is the lowest state found from five collinear starts. The list's distances and energies, per Co, are from rougher runs with fewer k-points, on the structure relaxed from parallel spins. With the full k-points, and relaxed only where that promised a gain, this state lies 5.7 meV per Co below parallel spins. Relaxing this order promised next to no gain, so its structure is the one to which the parallel start relaxed. The list leaves out the state without moments, which lies at +5.9."]}}